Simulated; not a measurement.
{"formula": "KAuF4", "space_group": "I4/mcm", "property": "effective masses", "method": {"name": "r²SCAN without spin–orbit coupling or phonons, as the bare bands' conductivity masses, averaged over each edge's carriers at 300 K", "program": "The DFT code and BoltzTraP2 26.3.1"}, "notes": ["A carrier's mass is the harmonic mean over directions.", "The distance to the next band is the least at one k-point, among the states within 0.1 eV of the edge.", "Spin–orbit coupling on its heavy atoms can change the masses markedly.", "Coordinates of k are in the reciprocal axes of the conventional cell.", "The remaining notes are on the crystal's structure and ground state.", "In our tests on compounds of Rh, Ir, Pd, Pt or Au with oxygen or a halogen, the gap in r²SCAN was typically 30 to 50% narrower than HSE06's, which may itself be too wide.", "With spin–orbit coupling a gap in r²SCAN is usually too narrow, so it needn't be nearer the real one than the gap without."], "caution": "Some of these results are doubtful; see the notes after them.", "structure": {"cell": {"a": 5.983, "c": 11.408}, "sites": [["K", "4a", 0, 0, 0.25], ["Au", "4d", 0, 0.5, 0], ["F", "16l", 0.1631, 0.6631, 0.1187]], "relaxed_in": "r²SCAN", "starting_structure": "a measured one from the Crystallography Open Database"}, "values": {"electron_mass_mₑ": 4.7, "electron_masses_by_direction_mₑ": {"in the ab plane": 8.2, "along c": 2.5}, "electron_density_of_states_mass_mₑ": 7.4, "effective_density_of_conduction_states_at_300_K_per_cm3": 5e+20, "conduction_bottom_at": "zone-boundary point k = (0.5, 0.5, 0)", "distance_to_the_next_conduction_band_eV": 0.04, "hole_mass_mₑ": 5.5, "hole_masses_by_direction_mₑ": {"in the ab plane": 4.8, "along c": 7.6}, "hole_density_of_states_mass_mₑ": 10, "effective_density_of_valence_states_at_300_K_per_cm3": 8.2e+20, "valence_top_at": "zone-boundary point k = (0, 0, 1)", "distance_to_the_next_valence_band_eV": 0.0}, "ground_state": {"method": "r²SCAN", "program": "dft", "energy_above_hull_meV_per_atom": 0, "magnetic_order": "none"}, "notes_on_the_results": {"notes": ["The valence band comes within 0.02 eV of its top at the zone-boundary point k = (0.5, 0.5, 0) too."], "on_the_method": {"known_error": "We have no test on bands as narrow as its electrons' and holes', whose masses depend strongly on the functional, and whose real carriers often hop as small polarons."}}, "run_times": {"this_property": ["r²SCAN single point with band energies (12 atoms, 75 k-points, bands at 30 k-points): 7 s on 4 vCPUs (AMD EPYC).", "r²SCAN single point with band energies, 4 runs (12 atoms, 75 k-points): from 7 s (bands at 111 k-points) to 17 s (bands at 320 k-points) on 16 vCPUs, summing to 45 s.", "BoltzTraP2, band interpolation and Boltzmann transport (12 atoms, 8 bands, 291 irreducible k-points): 5 s on 4 vCPUs (AMD EPYC).", "Together these used 13 vCPU-minutes."]}}